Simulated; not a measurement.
{"step": "cyclo[CH2CH2CH2CHCH]* → cyclo[CH2CH2CHCHCH]* + H*", "face": "ε-TaN(10-11)", "about": "Part of a network of reactions for the thermal atomic layer deposition of TaN on itself. The slab was cut from the crystal at rev-vdW-DF2's lattice (a = 5.210, c = 2.913 Å), and is 9.2 Å thick, with its lowest 58% of atoms held and N outermost. In rev-vdW-DF2 it had the lowest surface energy of 12 endings with the film's own formula, of 4 low-index faces that aren't polar, each in its smallest cell. In rev-vdW-DF2's tests of this slab with Cl, CO and an adatom, a finer k-mesh than the energies' moved an energy of adsorption by up to 0.02 eV (0.7%), a wider cell (where the site was the same) by 0.006 eV (0.3%), and more held layers by 0.03 eV (1.1%), where the percentages are of those energies' mean size. Vibrations are taken on a rigid slab, so by the reduced mass the stretch of a bond to one of its N, other than H's, can be a quarter or more too low. The film is taken to be this form of the crystal, though it may grow in another, or be amorphous.", "method": "Plane-wave PAW DFT in our DFT code. rev-vdW-DF2 made the structures and vibrations, from starts that learned potentials proposed, and r²SCAN+rVV10, optB88-vdW and RPBE are single points on those structures. optB88-vdW is close kin to rev-vdW-DF2, so their agreement shows little, and RPBE has no dispersion, so it binds large fragments too weakly. A star marks what is adsorbed. Each fragment is alone in its cell on a clean face, where a film that grows is crowded and rough. Energies are electronic, with no zero-point energy unless they say so. The slab is Ta48N48, with its lowest 56 atoms held, in a cell of 1.12 nm² by 27.5 Å, with a dipole correction. Its k-mesh is 2×2 shifted for structures and 3×3 shifted for energies, which are extrapolated from a Gaussian smearing of 0.2 eV. Each energy had a search for lower electronic states. rev-vdW-DF2's also tested for a magnet, and the other methods have spin only where it found one. Wavenumbers are with the slab held still, so by the reduced mass the stretch of a bond to one of its atoms is too low, by up to about half where that atom is much the lighter. Reactants and products are each at their lowest found, and apart, from runs that aren't among those timed here. Free molecules and solids were relaxed in rev-vdW-DF2 too, in cells and meshes of their own, and each method has one cutoff for them and the slab. Atoms count as bonded within 1.22 times the sum of their covalent radii plus 0.1 Å, and hollows of different stacking aren't told apart.", "search": "The learned potential PET-MAD began 18 scans and 40 guesses with the bonds half made, and refined the lowest, which it also tried at 24 other places. Another learned potential climbed from 32 copies of the lowest tops. DFT tried 4 of the lowest paths, and a lower one may exist. Moves between sites and conformers are taken to be faster than the step. One calculator jumped between all these structures, which is the likely cause of any warning on its trajectory's energy.", "known_errors": ["Against 15 barriers of small molecules on Ru, Rh, Ir and NiAl, derived from measurements (three are those of functionals that match molecular beams, one of them RPBE), the mean absolute error was 0.41 eV (46% of the mean size) in rev-vdW-DF2, 0.50 (55%) in r²SCAN+rVV10, 0.35 (39%) in optB88-vdW and 0.16 (18%) in RPBE. On average rev-vdW-DF2 put the 7 from the gas 0.56 eV (77%) too low, the 5 splittings on the surface 0.29 eV (31%) too low and the 3 recombinations 0.28 eV (22%) too high. In rev-vdW-DF2, 29 differences between them of over 0.2 eV (0.87 on average) were 58% off, and 86% had the right sign. So rev-vdW-DF2 missed our pass mark (0.2 eV and 25%, with differences under 50% off and 85% right in sign). RPBE met it. Trends between faces are barely tested. No measured case had a halogen, a precursor or a large ligand, or was on Mo or a silicide.", "A random 162 steps were searched again on PET-MAD alone, about three times as hard and from another seed. In rev-vdW-DF2 its top was over 0.1 eV lower (about 14% of a typical barrier) in 24, and that much higher in 11. Only 10 of the lower ones were converged saddles that lead to the products, and those were at most 0.5 eV lower.", "As a test of the program alone, VASP made r²SCAN+rVV10 single points on the same structures for 1099 steps of smaller fragments without spin. Its barriers differed from our DFT code's by a mean 0.004 eV (0.6% of their mean size), and by at most 0.03."], "outcome": "The top is a saddle that was converged on DFT's forces, with a negative curvature along its mode. DFT relaxations from its two sides gave the structures before and after it. Those could stop at 0.05 eV/Å, so either may be a shelf and no true minimum.", "top_above_the_reactants_eV": {"rev-vdW-DF2": 0.65, "r²SCAN+rVV10": 0.73, "optB88-vdW": 0.67, "RPBE": 0.74, "range": "0.09 eV, 13% of their mean size (0.08 eV without RPBE)"}, "top_above_the_free_molecule_eV": {"rev-vdW-DF2": -1.39, "r²SCAN+rVV10": -1.61, "optB88-vdW": -1.34, "RPBE": 0.03, "range": "1.64 eV, 150% of their mean size (0.27 eV without RPBE)", "signs": "too near zero to tell"}, "reaction_energy_eV": {"rev-vdW-DF2": -0.55, "r²SCAN+rVV10": -0.61, "optB88-vdW": -0.58, "RPBE": -0.4, "range": "0.21 eV, 39% of their mean size (0.06 eV without RPBE)", "signs": "agree"}, "rates": {"about": "By transition-state theory, at kT/h over the highest in free energy of the top and the two sides, with no tunnelling, diffusion or count of equivalent paths. Where two fragments meet, a constant is per site, and is to be multiplied by both coverages. The adsorbate's atoms vibrate harmonically on a rigid slab, with imaginary modes and those under 50 cm⁻¹ raised to that, which understates the entropy of what is loosely bound.", "°C": [200, 300, 400], "forward": {"rev-vdW-DF2_zero_point_change_to_the_top_eV": -0.15, "rev-vdW-DF2_prefactor_over_the_top_at_300_°C_per_s": "5.5e+12", "log10_rate_constant_per_s": {"rev-vdW-DF2": [7.4, 8.3, 9.1], "r²SCAN+rVV10": [6.5, 7.6, 8.5], "optB88-vdW": [7.1, 8.1, 8.9], "RPBE": [6.4, 7.6, 8.4], "range": [1.0, 0.7, 0.7], "range_without_RPBE": [0.9, 0.7, 0.6]}}, "backward": {"rev-vdW-DF2_zero_point_change_to_the_top_eV": -0.02, "rev-vdW-DF2_prefactor_over_the_top_at_300_°C_per_s": "1.3e+13", "log10_rate_constant_per_s": {"rev-vdW-DF2": [0.5, 2.8, 4.4], "r²SCAN+rVV10": [-1.0, 1.5, 3.3], "optB88-vdW": [-0.1, 2.3, 3.9], "RPBE": [1.1, 3.3, 4.8], "range": [2.1, 1.8, 1.5], "range_without_RPBE": [1.5, 1.3, 1.1]}}, "from_the_gas": {"about": "Of an ideal gas that is trapped at every collision, and then either leaves or takes this step, on 15 sites a nm².", "collisions_per_site_and_s_at_10_Pa": [9800.0, 8900.0, 8200.0], "log10_chance_per_collision": {"rev-vdW-DF2": [0.0, 0.0, 0.0], "r²SCAN+rVV10": [0.0, 0.0, 0.0], "optB88-vdW": [0.0, 0.0, 0.0], "RPBE": [-4.6, -4.7, -4.7], "range": [4.6, 4.7, 4.7], "range_without_RPBE": [0.0, 0.0, 0.0]}}}, "in_rev-vdW-DF2": {"apart": {"cyclo[CH2CH2CH2CHCH]*": "C to 2 Ta (×2); H to 1 Ta (×2); C to 1 Ta", "cyclo[CH2CH2CHCHCH]*": "C to 2 Ta; C to 1 Ta (×2); H to 1 Ta", "H*": "H to 2 Ta"}, "along_the_path": {"before": {"eV_against_the_top_on_the_structures_mesh": -0.64, "parting_C5–H6_Å": 1.15, "bonded": "C to 2 Ta (×2); H to 1 Ta (×2); C to 1 Ta"}, "top": {"eV_against_the_top_on_the_structures_mesh": 0.0, "parting_C5–H6_Å": 1.74, "bonded": "C to 2 Ta; C to 1 Ta (×2); H to 1 Ta"}, "after": {"eV_against_the_top_on_the_structures_mesh": -0.61, "parting_C5–H6_Å": 2.8, "bonded": "C to 2 Ta (×2); H to 1 Ta; C to 1 Ta; H to 3 Ta"}}, "at_the_top": {"bonds_to_the_slab_Å": {"C1–Ta(s)": [2.34, 2.58], "C3–Ta(s)": [2.21], "C5–Ta(s)": [2.36], "H6–Ta(s)": [1.91]}, "own_bonds_Å": {"C1–C3": 1.49, "C3–C5": 1.47, "C5–C8": 1.53, "C1–C11": 1.54, "C8–C11": 1.55}, "bader_charge_e": -1.05, "bader_charges_e": {"C1": -0.42, "C3": -0.34, "C5": -0.16, "C8": 0.05, "C11": 0.05}, "work_function_eV": {"clean": 4.28, "with_it": 3.98}, "d_band_centre_of_the_bonded_atoms_when_clean_eV": 0.93, "largest_move_of_a_slab_atom_Å": 0.15, "wavenumbers_cm-1": "926i 99 112 159 239 261 328 366 553 636 687 736 789 861 876 884 924 953 974 1007 1039 1060 1131 1149 1189 1200 1210 1278 1293 1420 1438 1452 2917 2928 2946 2959 2966 2981 3062", "structure_Å": "C1 0.00 0.00 1.06; H2 0.08 -1.10 1.06; C3 -1.41 0.47 1.26; H4 -2.25 -0.17 1.53; C5 -1.27 1.82 1.82; H6 -1.20 3.11 0.65; H7 -2.16 2.30 2.21; C8 0.03 1.89 2.62; H9 0.57 2.83 2.46; H10 -0.21 1.82 3.70; C11 0.86 0.66 2.16; H12 0.99 -0.05 3.00; H13 1.87 0.95 1.83; Ta(s) 0.68 -1.01 -1.21; Ta(s) -0.67 1.65 -0.46"}}, "notes": ["No barrier was sought between the gas and its adsorbed state."], "run_times": ["a search for a fragment's poses with the learned potential PET-MAD (109 atoms): 606 s on 16 vCPUs (AMD EPYC).", "a search for a step's saddles with the learned potential PET-MAD (109 atoms): 1,972 s on 16 vCPUs (Intel Xeon).", "rev-vdW-DF2 search for a saddle and its ends in our DFT code, with the learned potential PET-MAD choosing the steps, 2 runs (109 atoms): 1,165 to 2,821 s each on 16 vCPUs (AMD EPYC, Intel Xeon).", "rev-vdW-DF2 relaxation of a slab in our DFT code (96 atoms): 72 s on 16 vCPUs (AMD EPYC).", "rev-vdW-DF2 single point on a slab in our DFT code, with a search for lower electronic states, 3 runs (96 to 109 atoms): 88 to 1,096 s each on 16 vCPUs (AMD EPYC, Intel Xeon).", "r²SCAN+rVV10 single point on a slab in our DFT code, with a search for lower electronic states, 2 runs (96 to 109 atoms): 280 to 332 s each on 16 vCPUs (AMD EPYC).", "optB88-vdW single point on a slab in our DFT code, with a search for lower electronic states, 2 runs (96 to 109 atoms): 127 to 129 s each on 16 vCPUs (AMD EPYC, Intel Xeon).", "RPBE single point on a slab in our DFT code, with a search for lower electronic states, 2 runs (96 to 109 atoms): 103 to 397 s each on 16 vCPUs (Intel Xeon).", "searches for saddles and their ends with a learned potential, and not DFT (109 atoms): 22 s on one shared H100.", "rev-vdW-DF2 force constants of an adsorbate by finite differences in our DFT code, 3 runs (109 atoms): 907 to 1,716 s each on 16 vCPUs (Intel Xeon)."]}